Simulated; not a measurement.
{"series": "Loss of PF3 from MCl(PF3) as a neutral molecule, in the gas", "what_changes": "the central atom, M", "about": "These values are gathered from the members' own records, and the series may have further members that aren't given here. A pair of members is compared in the methods that have both. The methods disagree on it if two put it in opposite orders, each by more than any stated margin, and it's otherwise too close to tell if one is within that margin. Signs are counted likewise. A percentage is null where the mean size is within the margin. Agreement between methods doesn't show that they're right.", "quantities": [{"quantity": "the reaction's enthalpy at 298 K, in kJ/mol", "methods_and_checks": ["Single points, in Gaussian bases, on PBE0-D3(BJ) structures, with shared vibrational and spin–orbit terms. CCSD(T) is in a triple-zeta basis, with MP2's correction to quadruple zeta. A member may never have been made. The check that follows covers only the members that are marked as within it. On 25 measured binding enthalpies of neutral ligands (mostly CO on transition metals, and amines and ethers on group 13), ωB97M-V is off by a mean of 13 kJ/mol (12%), and misses the marks that were set beforehand."], "members": [{"member": "CuCl(PF3)", "note": "It's within the check. ωB97M-V's reaction energy is 26 kJ/mol below CCSD(T)'s 171 (both electronic), so the main value is unsure.", "ωB97M-V": 139.5, "PBE0-D3(BJ)": 154.7, "r²SCAN-D4": 191.3, "ωB97M(2)": 175.5, "CCSD(T)": 165.0}, {"member": "AuCl(PF3)", "note": "It's within the check.", "ωB97M-V": 208.7, "PBE0-D3(BJ)": 229.4, "r²SCAN-D4": 252.7, "ωB97M(2)": 225.2, "CCSD(T)": 225.3}], "agreement": {"margin": 4.0, "all methods": {"on_each_member's_sign": {"agree": 2, "disagree": 0}, "on_each_pair's_order": {"agree": 1, "disagree": 0}}, "PBE0-D3(BJ) against ωB97M-V": {"on_each_member's_sign": {"agree": 2, "disagree": 0}, "on_each_pair's_order": {"agree": 1, "disagree": 0}, "mean_difference": 18.0, "mean_absolute_difference_as_percent_of_the_mean_size": 10.3, "mean_absolute_difference_in_changes_between_members_as_percent_of_their_mean_size": 7.9}, "r²SCAN-D4 against ωB97M-V": {"on_each_member's_sign": {"agree": 2, "disagree": 0}, "on_each_pair's_order": {"agree": 1, "disagree": 0}, "mean_difference": 47.9, "mean_absolute_difference_as_percent_of_the_mean_size": 27.5, "mean_absolute_difference_in_changes_between_members_as_percent_of_their_mean_size": 11.3}, "ωB97M(2) against ωB97M-V": {"on_each_member's_sign": {"agree": 2, "disagree": 0}, "on_each_pair's_order": {"agree": 1, "disagree": 0}, "mean_difference": 26.2, "mean_absolute_difference_as_percent_of_the_mean_size": 15.1, "mean_absolute_difference_in_changes_between_members_as_percent_of_their_mean_size": 28.2}, "CCSD(T) against ωB97M-V": {"on_each_member's_sign": {"agree": 2, "disagree": 0}, "on_each_pair's_order": {"agree": 1, "disagree": 0}, "mean_difference": 21.1, "mean_absolute_difference_as_percent_of_the_mean_size": 12.1, "mean_absolute_difference_in_changes_between_members_as_percent_of_their_mean_size": 12.9}}}, {"quantity": "the length of the bond that breaks, in Å", "methods_and_checks": ["Relaxed in PBE0-D3(BJ), in the DFT code. On 33 measured gas-phase bond lengths, PBE0-D3(BJ) is off by a mean of 0.009 Å (0.5%), and passes the marks that were set beforehand."], "members": [{"member": "CuCl(PF3)", "PBE0-D3(BJ)": 2.092}, {"member": "AuCl(PF3)", "PBE0-D3(BJ)": 2.162}]}]}